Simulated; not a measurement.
{"formula": "Ba2SmInSe5", "space_group": "Cmc2_1", "property": "band gap under pressure", "method": {"name": "r²SCAN+rVV10, from cells of slightly less and more volume with the shape and atoms relaxed, at 0 K", "program": "our DFT code", "known_error": "In our tests of r²SCAN on nine mostly stiff crystals without moments, the gap's dE/d ln V was on average 1.0 eV from the measured one and its dE/dP 7 meV per GPa, though a soft crystal's error per GPa can be many times that; none of those tests used our PAW files with 4f in the core."}, "notes": ["With 4f held in the core, the band edges are those of the other electrons, and the real crystal may have a 4f level between them.", "The remaining notes are on the crystal's structure and ground state.", "Sm is calculated as trivalent, with its 4f electrons held in the core, so their moment and levels are left out. Its PAW file is pslibrary's, regenerated with an added f projector that was set by agreement with VASP.", "Sm's empty 4f level may really lie below the conduction band, and narrow the gap.", "The gap in r²SCAN+rVV10 is typically 20 to 30% too narrow, by our tests."], "caution": "Some of these results are doubtful; see the notes after them.", "values": {"gap_slope_with_pressure_meV_per_GPa": -17.2, "gap_slope_with_log_volume_eV": 0.67, "least_direct_gap_slope_with_log_volume_eV": 0.67, "hydrostatic_bulk_modulus_GPa": 39.2}, "structure": {"cell": {"a": 4.302, "b": 18.905, "c": 13.325}, "sites": [["Ba", "4a", 0, 0.1164, 0], ["Ba", "4a", 0, 0.1312, 0.3675], ["Sm", "4a", 0, 0.211, 0.6646], ["In", "4a", 0, 0.4486, 0.2449], ["Se", "4a", 0, 0.0481, 0.6322], ["Se", "4a", 0, 0.2909, 0.021], ["Se", "4a", 0, 0.3143, 0.3158], ["Se", "4a", 0, 0.3588, 0.6813], ["Se", "4a", 0, 0.4948, 0.9166]], "relaxed_in": "r²SCAN+rVV10", "starting_structure": "a measured one from the Crystallography Open Database"}, "ground_state": {"method": "r²SCAN+rVV10", "program": "our DFT code", "energy_above_hull_meV_per_atom": 0, "band_gap_eV": 1.51, "magnetic_order_without_4f_moments": "none"}, "notes_on_the_results": {"notes": ["With 2% less and more volume (steps of 0.02 in ln V), and the shape and atoms relaxed, the pressure changes by +0.82 and −0.75 GPa, which is a bulk modulus of 39.2 GPa. Each 1% of volume changes a by 0.19%, b by 0.48% and c by 0.33%.", "The r²SCAN+rVV10 gap changes by −12 meV when squeezed and by +15 meV when stretched, so dE/d ln V is 0.67 eV and dE/dP is −17.2 meV per GPa.", "The gap stays direct, so the least direct gap has nearly the same slope.", "A slope of under 1 eV in the volume is within the method's error, so even its sign is unsure."]}, "run_times": {"this_property": ["Our DFT code, r²SCAN+rVV10 relaxation in a fixed cell, 6 runs (18 atoms, 80 k-points): from 30 s (1 step) to 86 s (6 steps) on 16 vCPUs, summing to 6.4 min.", "Our DFT code, r²SCAN+rVV10 single point with band energies, 3 runs (18 atoms, 20 k-points, bands at 21 k-points): 15 to 18 s each on 16 vCPUs (AMD EPYC), summing to 49 s.", "Together these used 1.9 vCPU-hours."]}}